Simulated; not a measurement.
{"formula": "BiFe2CmO6", "space_group": "Pmc2_1", "property": "magnetic ground state among collinear orders", "method": {"name": "r²SCAN+U (U = 2.5 eV on Fe)", "program": "dft", "known_error": "On oxides and halides with a U in our tests, it told rightly whether a magnet has a net moment or is an antiferromagnet in 158 of 184, missed measured ordered moments by 0.3 μB on average, and gave an order to 10 of 11 that really have none."}, "notes": ["The moments are spins alone, and a site's is that within a sphere whose radius is about 0.4 of its atom's shortest bond.", "The values with spin–orbit coupling rest on a further run, with no atom moved and the spins started along c. All the others leave it out.", "Nearly all the compounds of Cm from which the hull is built are copies of like elements' compounds, so a missing competing phase is likelier than usual.", "The fillings of the 5f orbitals in these states weren't compared, so some of the difference between them may not be a coupling of the spins.", "In our tests on oxides, the gap in r²SCAN with a U missed measured ones by 0.5 eV on average, and was about as often too wide as too narrow.", "With spin–orbit coupling a gap in r²SCAN+U is usually too narrow, so it needn't be nearer the real one than the gap without."], "caution": "Some of these results are doubtful; see the notes after them.", "values": {"magnetic_order": "antiferromagnetic", "kind_of_order_is_decided_in_this_method": true, "net_moment_μB_per_formula_unit": 0.0, "site_moments_μB": {"Fe": [3.94, -3.94], "Cm": [6.38, -6.38]}, "with_spin_orbit": {"sizes_of_spin_moments_μB": {"Fe": 3.93, "Cm": 6.2}}, "without_it_on_the_same_k_points": {"sizes_of_spin_moments_μB": {"Fe": 3.94, "Cm": 6.38}}, "list_of_orders": [{"order": "the ground state's order (spins opposed in half of the Cm–Fe pairs at 3.19 Å, half at 3.29 Å, all of the Cm–Cm pairs at 3.82 Å, all of the Fe–Fe pairs at 3.89 Å and all at 3.93 Å)", "energy_meV_per_magnetic_atom": -151}, {"order": "spins opposed in half of the Cm–Fe pairs at 3.19 Å, half at 3.29 Å, none of the Cm–Cm pairs at 3.82 Å, all of the Fe–Fe pairs at 3.89 Å and all at 3.93 Å", "energy_meV_per_magnetic_atom": -148}, {"order": "spins opposed in all of the Cm–Fe pairs at 3.19 Å, none at 3.29 Å, all of the Cm–Cm pairs at 3.82 Å, none of the Fe–Fe pairs at 3.89 Å and all at 3.93 Å", "energy_meV_per_magnetic_atom": -132}, {"order": "Cm opposed to Fe (spins opposed in all of the Cm–Fe pairs at 3.19 Å, all at 3.29 Å, none of the Cm–Cm pairs at 3.82 Å, none of the Fe–Fe pairs at 3.89 Å and none at 3.93 Å)", "energy_meV_per_magnetic_atom": -35}, {"order": "parallel spins", "energy_meV_per_magnetic_atom": 0}]}, "structure": {"cell": {"a": 7.797, "b": 5.43, "c": 5.643}, "sites": [["Bi", "2a", 0, 0.2412, 0], ["Fe", "4c", 0.2516, 0.2508, 0.4546], ["Cm", "2b", 0.5, 0.2647, 0.8987], ["O", "2a", 0, 0.3468, 0.4294], ["O", "2b", 0.5, 0.1555, 0.4844], ["O", "4c", 0.206, 0.0575, 0.7616], ["O", "4c", 0.3025, 0.4529, 0.1626]], "relaxed_in": "r²SCAN+U (U = 2.5 eV on Fe)", "starting_structure": "a guess, made by putting other elements into another crystal's structure, with its cell estimated from like compounds, by learned potentials and a fit to DFT's volumes"}, "ground_state": {"method": "r²SCAN+U", "program": "dft", "energy_above_hull_meV_per_atom": 17}, "notes_on_the_results": {"notes": ["By their coarse meshes of k-points, the list's energies can be several meV off.", "Spins are opposed in half of the Cm–Fe pairs at 3.17 Å and in half at 3.28 Å. The spins form (110) layers 1.2 Å apart, two up and two down. The pairs that O bridges at over 140° are Fe–O–Fe at 3.87 Å (149°) and 3.92 Å (147 to 150°), all opposed.", "This is the lowest state found from 27 collinear starts. The list's distances and energies, per Fe or Cm atom, are from rougher runs with fewer k-points, on the structure relaxed from parallel spins. With the two compared states relaxed and with the full k-points, this state lies 155 meV per Fe or Cm atom below parallel spins. The list leaves out further states, from −131 up."]}}